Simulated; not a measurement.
{"series": "Mo on Sc's site in different crystals", "what_changes": "the host, in order of its band gap", "about": "These values are gathered from the members' own records, and the series may have further members that aren't given here. A pair of members is compared in the methods that have both. The methods disagree on it if two put it in opposite orders, each by more than any stated margin, and it's otherwise too close to tell if one is within that margin. Signs are counted likewise. A percentage is null where the mean size is within the margin. Agreement between methods doesn't show that they're right.", "quantities": [{"quantity": "the donor level, at which it stops being positive, in eV below the conduction-band bottom", "methods_and_checks": ["Each member is one guest atom in a supercell at one k-point, corrected for the cell's size, and usually by a larger cell in r²SCAN, which in narrow gaps has four. With VASP its structures were searched for in PBEsol and relaxed in r²SCAN, with rVV10 where that is named. The hybrids HSE06 and DD-RSH-CAM, in our DFT code, start mainly from those and from each other's, and r²SCAN's levels are set against HSE06's band edges, so the three aren't independent. Spin–orbit coupling is left out. Where an element has several sites, members may be on different ones. A value that isn't settled is left out, and the members' own records have further doubts. On 104 measured levels r²SCAN was 14% of the gap off on average, which passed our mark. It missed on 3d metals on a site and in Ge. On 105 measured levels HSE06 was 13% of the gap off on average, which passed our mark. It missed on 3d metals on a site, on interstitials and in Ge. On 98 measured levels DD-RSH-CAM was 16% of the gap off on average, which passed our mark. It missed on 3d metals on a site, on interstitials, in Ge, on single acceptors, on interstitial hydrogen and on 3d metals. The tests of the method as it's run here weren't blind: the calculation, and our rules for which values count, were refined after results on those cases had been seen, though nothing was fitted to them. In earlier blind tests against measurement, all three passed our mark on hydrogen and missed it on single donors, and r²SCAN passed it on 3d metals and missed it on single acceptors. A level in the gap is never negative, so the tally of signs says nothing here."], "members": [{"member": "Sc2O3 (Ia-3)", "r²SCAN": 2.46, "HSE06": 2.5, "DD-RSH-CAM": 3.45}, {"member": "ScAl7N8 (Cm)", "r²SCAN": 1.26, "HSE06": 1.37, "DD-RSH-CAM": 1.53}], "agreement": {"margin": 0.05, "all methods": {"on_each_member's_sign": {"agree": 2, "disagree": 0}, "on_each_pair's_order": {"agree": 1, "disagree": 0}}, "HSE06 against r²SCAN": {"on_each_member's_sign": {"agree": 2, "disagree": 0}, "on_each_pair's_order": {"agree": 1, "disagree": 0}, "mean_difference": 0.075, "mean_absolute_difference_as_percent_of_the_mean_size": 4.0, "mean_absolute_difference_in_changes_between_members_as_percent_of_their_mean_size": 5.8}, "DD-RSH-CAM against r²SCAN": {"on_each_member's_sign": {"agree": 2, "disagree": 0}, "on_each_pair's_order": {"agree": 1, "disagree": 0}, "mean_difference": 0.63, "mean_absolute_difference_as_percent_of_the_mean_size": 33.9, "mean_absolute_difference_in_changes_between_members_as_percent_of_their_mean_size": 60.0}}}, {"quantity": "the acceptor level, at which it turns negative, in eV above the valence-band top", "methods_and_checks": ["Each member is one guest atom in a supercell at one k-point, corrected for the cell's size, and usually by a larger cell in r²SCAN, which in narrow gaps has four. With VASP its structures were searched for in PBEsol and relaxed in r²SCAN, with rVV10 where that is named. The hybrids HSE06 and DD-RSH-CAM, in our DFT code, start mainly from those and from each other's, and r²SCAN's levels are set against HSE06's band edges, so the three aren't independent. Spin–orbit coupling is left out. Where an element has several sites, members may be on different ones. A value that isn't settled is left out, and the members' own records have further doubts. On 104 measured levels r²SCAN was 14% of the gap off on average, which passed our mark. It missed on 3d metals on a site and in Ge. On 105 measured levels HSE06 was 13% of the gap off on average, which passed our mark. It missed on 3d metals on a site, on interstitials and in Ge. On 98 measured levels DD-RSH-CAM was 16% of the gap off on average, which passed our mark. It missed on 3d metals on a site, on interstitials, in Ge, on single acceptors, on interstitial hydrogen and on 3d metals. The tests of the method as it's run here weren't blind: the calculation, and our rules for which values count, were refined after results on those cases had been seen, though nothing was fitted to them. In earlier blind tests against measurement, all three passed our mark on hydrogen and missed it on single donors, and r²SCAN passed it on 3d metals and missed it on single acceptors. A level in the gap is never negative, so the tally of signs says nothing here."], "members": [{"member": "Sc2O3 (Ia-3)", "r²SCAN": 5.26, "HSE06": 5.49, "DD-RSH-CAM": 6.53}, {"member": "ScAl7N8 (Cm)", "r²SCAN": 4.59, "HSE06": 4.48, "DD-RSH-CAM": 4.98}], "agreement": {"margin": 0.05, "all methods": {"on_each_member's_sign": {"agree": 2, "disagree": 0}, "on_each_pair's_order": {"agree": 1, "disagree": 0}}, "HSE06 against r²SCAN": {"on_each_member's_sign": {"agree": 2, "disagree": 0}, "on_each_pair's_order": {"agree": 1, "disagree": 0}, "mean_difference": 0.06, "mean_absolute_difference_as_percent_of_the_mean_size": 3.5, "mean_absolute_difference_in_changes_between_members_as_percent_of_their_mean_size": 50.7}, "DD-RSH-CAM against r²SCAN": {"on_each_member's_sign": {"agree": 2, "disagree": 0}, "on_each_pair's_order": {"agree": 1, "disagree": 0}, "mean_difference": 0.83, "mean_absolute_difference_as_percent_of_the_mean_size": 16.9, "mean_absolute_difference_in_changes_between_members_as_percent_of_their_mean_size": 131.3}}}, {"quantity": "formation energy from the elements at 0 K, with the Fermi level in mid-gap, in eV", "methods_and_checks": ["The guest comes from its element at 0 K, and any atom that it replaces returns to its own, so no compound limits their chemical potentials. The Fermi level is in the middle of HSE06's gap, and each method has its own lowest charge there. The elements have r²SCAN's structures and magnetic orders in each method, but for weak moments and moves worth under 0.05 eV, and any change that r²SCAN found in a larger supercell is added in each. Unless it's noted otherwise, the r²SCAN and rev-vdW-DF2 values are VASP's, shifted by our DFT code's difference from it on single points in r²SCAN. The HSE06 value comes from the same code and supercells as its levels, with no dispersion forces. The rev-vdW-DF2 value comes from single points in VASP on r²SCAN's structures and spins, at each charge within 0.5 eV of the lowest in r²SCAN. HSE06's and rev-vdW-DF2's formation energies haven't been checked against measurements."], "members": [{"member": "Sc2O3 (Ia-3)", "note": "HSE06's value rests on elemental Mo and Sc, and a hybrid is poorly suited to a metal with partly filled d bands.", "r²SCAN": 5.06, "HSE06": 4.95, "rev-vdW-DF2": 5.35}, {"member": "ScAl7N8 (Cm)", "note": "HSE06's value rests on elemental Mo and Sc, and a hybrid is poorly suited to a metal with partly filled d bands.", "r²SCAN": 4.1, "HSE06": 4.12, "rev-vdW-DF2": 4.37}], "agreement": {"margin": 0.1, "all methods": {"on_each_member's_sign": {"agree": 2, "disagree": 0}, "on_each_pair's_order": {"agree": 1, "disagree": 0}}, "HSE06 against r²SCAN": {"on_each_member's_sign": {"agree": 2, "disagree": 0}, "on_each_pair's_order": {"agree": 1, "disagree": 0}, "mean_difference": -0.045, "mean_absolute_difference_as_percent_of_the_mean_size": 1.4, "mean_absolute_difference_in_changes_between_members_as_percent_of_their_mean_size": 13.5}, "rev-vdW-DF2 against r²SCAN": {"on_each_member's_sign": {"agree": 2, "disagree": 0}, "on_each_pair's_order": {"agree": 1, "disagree": 0}, "mean_difference": 0.28, "mean_absolute_difference_as_percent_of_the_mean_size": 6.1, "mean_absolute_difference_in_changes_between_members_as_percent_of_their_mean_size": 2.1}}}]}